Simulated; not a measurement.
{"formula": "LiScS2", "space_group": "R-3m", "property": "surface energy and band edges", "of": {"face": "(1 0 -1 4)", "termination": "LiScS2, with LiScS2 at 2.62 Å beneath it as cut"}, "method": {"name": "r²SCAN on a slab, with HSE06 for the band edges that are marked so", "program": "dft", "known_error": "In our tests on ten faces, ionisation energies were on average 0.4 eV off in HSE06 and 0.8 in r²SCAN, and up to 1.1 and 1.7 too low (MgO), and seven faces' affinities 0.3 and 0.4 eV off on average, and up to 0.9 and 1.2; the surface energy is untested."}, "notes": ["The cut breaks 7.3 Li–S (2.65 Å) and 7.3 Sc–S (2.58 Å) bonds per nm², for the two new faces together.", "The slab is bare and stoichiometric. A learned potential (PET-OMat) chose its cut and starting positions, from which r²SCAN relaxed it, with its middle held. A reconstruction may have been missed.", "The remaining notes are on the crystal's structure and ground state.", "The gap in r²SCAN is typically 20 to 30% too narrow, by our tests."], "structure": {"cell": {"a": 3.691, "c": 18.228}, "sites": [["Li", "3a", 0, 0, 0], ["Sc", "3b", 0, 0, 0.5], ["S", "6c", 0, 0, 0.2466]], "relaxed_in": "r²SCAN", "starting_structure": "a calculated one from the Materials Project", "slab": {"atoms": 32, "thickness_A": 20.9, "surface_cell": {"a": 3.69, "b": 7.42, "gamma": 90.0}}}, "values": {"surface_energy_J_per_m2": 0.51, "ionisation_energy_eV": 5.67, "electron_affinity_eV": 3.8, "ionisation_energy_hse06_eV": 5.98, "electron_affinity_hse06_eV": 3.47, "gap_at_face_eV": 1.87, "tensile_surface_stress_averaged_over_directions_N_per_m": 0.9, "outer_atoms_move_out_from_slab_middle_A": {"S": 0.05, "Li": -0.1, "Sc": -0.17}}, "ground_state": {"method": "r²SCAN", "program": "dft", "energy_above_hull_meV_per_atom": 0, "magnetic_order": "none"}, "run_times": {"this_property": ["The learned potential PET-OMat, first guess at the structure, which DFT may not use (4 atoms): 9 s on 4 vCPUs (AMD EPYC).", "The learned potential PET-OMat, screening and relaxations of candidate slabs, 3 runs (at most 128 atoms): from 23 s (1 face) to 2.9 min (13 faces) on 16 vCPUs (AMD EPYC), summing to 3.9 min.", "r²SCAN relaxation in a fixed cell, 6 runs (cell with vacuum): from 6 s (24 atoms, 15 k-points, 4 steps) to 17 s (56 atoms, 9 k-points, 4 steps) on 16 vCPUs (AMD EPYC), summing to 61 s.", "r²SCAN single point, 8 runs: from 9 s (4 atoms, 180 k-points) to 37 s (24 atoms, 24 k-points, cell with vacuum) on 4 vCPUs (Intel Xeon), summing to 3.0 min.", "r²SCAN single point, 4 runs (cell with vacuum): from 11 s (32 atoms, 24 k-points) to 33 s (32 atoms, 18 k-points) on 16 vCPUs, summing to 70 s.", "r²SCAN single point with band energies, 3 runs (cell with vacuum): from 16 s (32 atoms, 18 k-points, bands at 26 k-points) to 32 s (56 atoms, 12 k-points, bands at 20 k-points) on 16 vCPUs (AMD EPYC), summing to 67 s.", "r²SCAN single point with band energies (4 atoms, 108 k-points, bands at 1 k-point): 5 s on 4 vCPUs (Intel Xeon).", "HSE06 single point, 4 runs: from 4 s (4 atoms, 108 k-points) to 52 s (24 atoms, 8 k-points, cell with vacuum) on 16 vCPUs, summing to 98 s.", "Together these used 2.6 vCPU-hours.", "These runs were for 3 cuts of its faces together."]}}